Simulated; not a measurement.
{"fragment": "H2", "formula": "H2", "face": "CoSi(100)", "about": "Part of a network of reactions for the thermal atomic layer deposition of CoSi on itself. The slab was cut from the crystal at rev-vdW-DF2's lattice (a = 4.419 Å), and is 7.5 Å thick, with its lowest 50% of atoms held and Co and Si outermost. In rev-vdW-DF2 it had the lowest surface energy, by only 1 to 3%, of 29 endings of 6 low-index faces that aren't polar, each in its smallest cell, at chemical potentials midway between those of the film's equilibria with its two neighbouring solids. In rev-vdW-DF2's tests of this slab with Cl, CO and an adatom, a finer k-mesh than the energies' moved an energy of adsorption by up to 0.008 eV (0.5%), a wider cell (where the site was the same) by 0.005 eV (0.3%), and more held layers by 0.01 eV (0.7%), where the percentages are of those energies' mean size. The clean slab has no moment in rev-vdW-DF2, but r²SCAN+rVV10 has a magnetic state that is 20 meV an atom lower, which isn't used.", "method": "Plane-wave PAW DFT. rev-vdW-DF2 made the structures and vibrations, from starts that learned potentials proposed, and r²SCAN+rVV10, optB88-vdW and RPBE are single points on those structures. optB88-vdW is close kin to rev-vdW-DF2, so their agreement shows little, and RPBE has no dispersion, so it binds large fragments too weakly. A star marks what is adsorbed. Each fragment is alone in its cell on a clean face, where a film that grows is crowded and rough. Energies are electronic, with no zero-point energy unless they say so. The slab is Co48Si48, with its lowest 48 atoms held, in a cell of 1.17 nm² by 22.5 Å, with a dipole correction. Its k-mesh is 2×2 shifted for structures and 3×3 for energies, which are extrapolated from a Gaussian smearing of 0.2 eV. Each energy had a search for lower electronic states. rev-vdW-DF2's also tested for a magnet, and the other methods have spin only where it found one. Free molecules and solids were relaxed in rev-vdW-DF2 too, in cells and meshes of their own, and each method has one cutoff for them and the slab. Atoms count as bonded within 1.22 times the sum of their covalent radii plus 0.1 Å, and hollows of different stacking aren't told apart. Wavenumbers are with the slab held still, so by the reduced mass the stretch of a bond to one of its atoms is too low, by up to about half where that atom is much the lighter.", "search": "The learned potential PET-MAD relaxed 40 starts, which were made by bringing the free molecule down onto the face, and as that could put its centre on the slab, 24 more that were docked. It then tried 16 changes to the lowest. Another learned potential relaxed 48 more starts. DFT relaxed 2 of the proposed structures.", "known_errors": ["Against 9 binding energies of H, O and small molecules on Ru, Rh and Ir, derived from measurements, the mean absolute error was 0.33 eV (29% of the mean size) in rev-vdW-DF2, 0.49 (43%) in r²SCAN+rVV10, 0.33 (29%) in optB88-vdW and 0.29 (25%) in RPBE. In rev-vdW-DF2, all of them were too strong. RPBE's error is mostly that of NH₃ and two alkanes, which it binds too weakly or not at all. In rev-vdW-DF2, 7 differences between them of over 0.2 eV (0.61 on average) were 25% off, and 100% had the right sign. So rev-vdW-DF2 missed our pass mark (0.2 eV and 25%, with differences under 50% off and 85% right in sign). Trends between faces are barely tested. No measured case had a halogen, a precursor or a large ligand, or was on Mo or a compound.", "A random 75 early fragments were searched again, about three times as hard and from another seed. In rev-vdW-DF2 that found a state over 0.1 eV lower (3% of a mean formation energy) in 6 of them, by at most 0.8 eV. The larger ones among them had had about 50 to 65 starts on PET-MAD, where later ones have 112."], "adsorption_energy_eV": {"reaction": "H2(g) → H2*", "rev-vdW-DF2": -0.66, "r²SCAN+rVV10": -0.83, "optB88-vdW": -0.59, "RPBE": -0.44, "range": "0.39 eV, 62% of their mean size (0.24 eV without RPBE)", "signs": "agree"}, "desorption": {"about": "Whole, by detailed balance with an ideal gas, assuming that every collision sticks with no barrier, on 15 sites a nm². It may react sooner. The adsorbate's atoms vibrate harmonically on a rigid slab, with imaginary modes and those under 50 cm⁻¹ raised to that, which understates the entropy of what is loosely bound.", "°C": [200, 300, 400], "rev-vdW-DF2_zero_point_change_on_adsorbing_eV": 0.13, "free_energy_of_adsorption_at_10_Pa_eV": {"rev-vdW-DF2": [0.35, 0.55, 0.75], "r²SCAN+rVV10": [0.17, 0.37, 0.57], "optB88-vdW": [0.42, 0.62, 0.82], "RPBE": [0.57, 0.77, 0.97]}, "log10_rate_constant_per_s": {"rev-vdW-DF2": [8.5, 9.6, 10.3], "r²SCAN+rVV10": [6.6, 8.0, 9.0], "optB88-vdW": [9.2, 10.2, 10.8], "RPBE": [10.8, 11.5, 11.9], "range": [4.2, 3.5, 2.9], "range_without_RPBE": [2.6, 2.2, 1.8]}}, "in_rev-vdW-DF2": {"bonded": "H to 1 Co (×2)", "bonds_to_the_slab_Å": {"H1–Co(s)": [1.61], "H2–Co(s)": [1.61]}, "own_bonds_Å": {"H1–H2": 0.88}, "bader_charge_e": -0.05, "bader_charges_e": {"H1": -0.03, "H2": -0.02}, "work_function_eV": {"clean": 4.79, "with_it": 4.64}, "d_band_centre_of_the_bonded_atoms_when_clean_eV": -1.05, "largest_move_of_a_slab_atom_Å": 0.12, "wavenumbers_cm-1": "219 380 441 993 1681 2663", "structure_Å": "H1 0.00 0.00 1.59; H2 0.20 -0.85 1.60; Co(s) 0.00 -0.46 0.05"}, "run_times": ["a search for a fragment's poses with the learned potential PET-MAD (98 atoms): 341 s on 16 vCPUs (AMD EPYC).", "relaxations with a learned potential, and not DFT (98 atoms): 4 s on one shared H100.", "rev-vdW-DF2 relaxation of a slab, 3 runs (96 to 98 atoms): 26 to 130 s each on 16 vCPUs (AMD EPYC).", "rev-vdW-DF2 single point on a slab, with a search for lower electronic states, 3 runs (96 to 98 atoms): 20 to 545 s each on 16 vCPUs (AMD EPYC).", "r²SCAN+rVV10 single point on a slab, with a search for lower electronic states, 2 runs (96 to 98 atoms): 140 to 234 s each on 16 vCPUs (AMD EPYC).", "optB88-vdW single point on a slab, with a search for lower electronic states, 2 runs (96 to 98 atoms): 38 to 77 s each on 16 vCPUs (AMD EPYC).", "RPBE single point on a slab, with a search for lower electronic states, 2 runs (96 to 98 atoms): 33 to 58 s each on 16 vCPUs (AMD EPYC).", "rev-vdW-DF2 force constants of an adsorbate by finite differences in the DFT code (98 atoms): 216 s on 16 vCPUs (AMD EPYC)."]}